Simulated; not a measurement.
{"formula": "Ni12Pd2Ge7", "space_group": "P-6", "property": "orbital make-up of the electronic states", "method": {"name": "r²SCAN, with Löwdin's projections of the states", "program": "our DFT code", "known_error": "In our tests on 61 crystals, our DFT code and VASP agreed within 0.05 eV on a centre and 1 point on a share nine times in ten, but another choice of orbitals often changes a share by 10 to 60% of itself, and typically moves a centre by 0.1 eV, or by 0.3 for an early metal's d and 0.7 for a metal's p."}, "notes": ["Our DFT code projects the states on free atoms' orbitals, made orthogonal by Löwdin's method, and our own script averages over energy, so counts and shares are approximate.", "A shell's centre is the mean energy of the middle 80% of its filled states, over all its element's atoms, and its marks are the means around their 10% and 90% points. Its count includes its share of the bonds, so a formally empty shell has one too.", "Energies are from the Fermi level, and states are counted down to −12 eV, or −17 for Ge 4s and Ge 4p. A shell may have gaps between its marks, so its centre is a mean and needn't be a level. Weight in a distant band can pull a mark far out, and the centre too.", "Densities of states are of both spins, and are converged to about 5%, except beside narrow peaks and in dips. Those at the Fermi level are averaged over about 0.1 eV, so beside a steep edge they take in its tail.", "The rest of the states lies in shells that aren't named, such as most elements' outer s, or in no orbital, as between the atoms. Most metals' empty p shells aren't projected on, so their neighbours' counts and shares take in part of that weight."], "structure": {"cell": {"a": 9.989, "c": 2.979}, "sites": [["Ni", "3j", 0.1166, 0.4078, 0], ["Ni", "3j", 0.4067, 0.2407, 0], ["Ni", "3k", 0.0478, 0.7873, 0.5], ["Ni", "3k", 0.5163, 0.1, 0.5], ["Pd", "1a", 0, 0, 0], ["Pd", "1d", "1/3", "2/3", 0.5], ["Ge", "1e", "2/3", "1/3", 0], ["Ge", "3j", 0.0872, 0.6236, 0], ["Ge", "3k", 0.2456, 0.042, 0.5]], "relaxed_in": "r²SCAN", "starting_structure": "a calculated one from the Alexandria database"}, "values": {"filled_shells": {"Ni 3d": {"electrons_per_atom": 8.9, "centre_eV": -1.96, "lower_mark_eV": -3.9, "upper_mark_eV": -0.8}, "Pd 4d": {"electrons_per_atom": 9.3, "centre_eV": -3.22, "lower_mark_eV": -5.2, "upper_mark_eV": -1.3}, "Ge 4s": {"electrons_per_atom": 1.5, "centre_eV": -9.76, "lower_mark_eV": -11.7, "upper_mark_eV": -4.2}, "Ge 4p": {"electrons_per_atom": 3.0, "centre_eV": -4.53, "lower_mark_eV": -7.3, "upper_mark_eV": -1.5}}, "states_at_the_fermi_level_per_eV_per_atom": 0.33, "mean_states_per_eV_per_atom_in_ranges_from_the_fermi_level": {"−1.5 to 0 eV": 1.53, "−0.3 to 0 eV": 0.41, "0 to 0.3 eV": 0.29, "0 to 1.5 eV": 0.33}, "shares_at_the_fermi_level_percent": {"Ni 3d": 62, "Ge 4p": 21, "Ge 4s": 6, "Pd 4d": 5, "the rest": 7}, "states_at_the_fermi_level_per_eV_per_atom_of_its_element": {"Ni 3d": 0.35, "Pd 4d": 0.16, "Ge 4s": 0.054, "Ge 4p": 0.21}}, "ground_state": {"method": "r²SCAN", "program": "our DFT code", "energy_above_hull_meV_per_atom": 41, "magnetic_order": "none"}, "notes_on_the_results": {"notes": ["Within 1.5 eV of the Fermi level the density of states, per eV and atom and averaged over about 0.1 eV, is highest (2.98) at −1.15 eV. It stays above half of that from −1.93 to −0.78 eV, which reaches beyond those 1.5 eV. Within 1.5 eV of the Fermi level it is lowest (0.26) at +0.75 eV."]}, "run_times": {"this_property": ["Our DFT code, r²SCAN single point with density of states (21 atoms, 192 k-points, 1,408-point k-mesh for the density of states): 2.2 min on 16 vCPUs (Intel Xeon)."]}}